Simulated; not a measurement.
{"formula": "NdTaO4", "space_group": "P2/c", "property": "elastic stiffness", "method": {"name": "r²SCAN, from the stresses under strains of about 1% with the atoms relaxed, at 0 K", "program": "our DFT code", "known_error": "In our tests of r²SCAN on semiconductors and insulators without moments, the bulk modulus was typically 6% from the measured one (167 crystals), and the shear modulus 4%, mostly too high (57)."}, "notes": ["The constants are the independent ones, in Voigt's notation, with x along a and y in the plane of a and b.", "The first three moduli are a polycrystal's, as Hill's means of Reuss's and Voigt's bounds, and they give the sound speeds and the Debye temperature. The hydrostatic bulk modulus is a single crystal's, in the limit of zero pressure. The minimum conductivity is Cahill's estimate of what vibrations alone would carry in the same solid fully disordered, at high temperature, and isn't the crystal's.", "An elastically stable crystal can still have unstable vibrations.", "With 4f held in the core, any softening from those electrons' order or their response to a strain is left out. In our tests on 19 such crystals of trivalent lanthanides, eight of them elements, the bulk modulus was typically 4% from the measured one.", "The values leave out spin–orbit coupling.", "The remaining notes are on the crystal's structure and ground state.", "Nd is calculated as trivalent, with its 4f electrons held in the core, so their moment and levels are left out. Its PAW file is pslibrary's, regenerated with an added f projector that was set by agreement with VASP.", "The gap in r²SCAN is usually too narrow, but the 4f levels that are left out, above all Pr's and Tb's, can really lie inside a wide gap, and make the real one narrower still.", "The ground state's values with spin–orbit coupling are our DFT code's without it, plus the changes that VASP finds in r²SCAN, since our DFT code can't add it with our PAW files that hold 4f electrons in the core."], "values": {"bulk_modulus_GPa": 159, "shear_modulus_GPa": 71.7, "young_modulus_GPa": 187, "poisson_ratio": 0.3, "elastically_stable": true, "elastic_constants_GPa": {"C11": 290, "C12": 105, "C13": 131, "C22": 206, "C23": 99.7, "C33": 295, "C44": 70.7, "C55": 71.9, "C66": 71.3, "C15": 18.5, "C25": -11.5, "C35": 9.3, "C46": -10.7}, "density_g_per_cm3": 8.13, "hydrostatic_bulk_modulus_GPa": 156, "bulk_modulus_bounds_GPa": [156, 163], "shear_modulus_bounds_GPa": [70.2, 73.1], "universal_anisotropy_index": 0.25, "bulk_over_shear_modulus": 2.22, "young_moduli_along_x_y_z_GPa": [205, 152, 219], "linear_compressibilities_along_x_y_z_per_TPa": [1.54, 3.28, 1.6], "longitudinal_sound_speed_km_per_s": 5.6, "transverse_sound_speed_km_per_s": 2.97, "mean_sound_speed_km_per_s": 3.32, "debye_temperature_K": 418, "minimum_lattice_thermal_conductivity_W_per_m_K": 1.1}, "structure": {"cell": {"a": 5.249, "b": 5.609, "c": 5.436, "beta": 96.68}, "sites": [["Nd", "2e", 0, 0.2357, 0.25], ["Ta", "2f", 0.5, 0.6875, 0.25], ["O", "4g", 0.2574, 0.0935, 0.6107], ["O", "4g", 0.2752, 0.4384, 0.9903]], "relaxed_in": "r²SCAN", "starting_structure": "a calculated one from the Materials Project"}, "ground_state": {"method": "r²SCAN", "program": "our DFT code", "energy_above_hull_meV_per_atom": 0, "magnetic_order_without_4f_moments": "none"}, "run_times": {"this_property": ["Our DFT code, r²SCAN relaxation in a fixed cell for the elastic constants, 9 runs (12 atoms, 126 k-points): from 20 s (2 steps) to 52 s (6 steps) on 4 vCPUs, summing to 4.9 min."]}}